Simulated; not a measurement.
{"formula": "CuCr2WO8", "space_group": "Cmmm", "property": "relaxed structure and formation energy", "method": {"name": "r²SCAN+U (U = 3 eV on Cu, 1 eV on Cr and 3 eV on W)", "program": "dft", "known_error": "On oxides, oxysalts and halides of mono- and divalent Cu in our tests, each left out of the fit of its elements' energies, it missed measured formation enthalpies by 0.02 eV per atom on average. Its competing phases and elements may have used any of our builds. Put on one zero, their energies agreed within 0.13 meV per atom in nine of ten, but about one magnetic run in fifty ended in another state."}, "notes": ["A learned potential took the relaxation's first steps, and DFT finished it. No distortion of lower symmetry was looked for, except any that an order of spins or orbitals brings, so the crystal may be unstable against one.", "The values with spin–orbit coupling rest on a further run, with no atom moved and the spins started along c. All the others leave it out.", "The hull is built from a list of measured and predicted phases of these elements, in the same method. Most of those were relaxed by a learned potential and then loosely by DFT, which in a few left the potential's cell as it was.", "The energies of the metals with a U, and of O₂, F₂ and Cl₂, each have a shift that is fitted to measured formation enthalpies.", "A label such as O1 counts that element's sites, in the structure's order.", "The formation energy is relative to Cu's fitted energy, Cr's fitted energy, W's fitted energy and O₂'s fitted energy.", "Our list of phases has no other structure of this formula, so none was compared.", "The formation energy isn't corrected for spin–orbit coupling.", "r²SCAN+U can choose the wrong magnetic order, or give one to a crystal that really has none."], "caution": "Some of these results are doubtful; see the notes after them.", "values": {"formation_energy_eV_per_atom": -1.837, "energy_above_hull_meV_per_atom": 73, "band_gap_eV": 0.0, "states_at_fermi_level_per_eV_per_atom": 0.16, "unenhanced_sommerfeld_coefficient_mJ_per_K2_per_mol_of_atoms": 0.38, "density_g_per_cm3": 6.49, "volume_Å3_per_atom": 10.23, "magnetic_order": "ferrimagnetic", "kind_of_order_is_decided_in_this_method": true, "net_moment_μB_per_formula_unit": 3.0, "band_gap_with_spin_orbit_eV": 0.0, "states_at_fermi_level_with_spin_orbit_per_eV_per_atom": 0.16, "dimensions_of_bonding": 3, "is_polar": false, "nearest_neighbours_Å": {"Cr–O": 1.84, "W–O": 1.9, "Cu–O": 2.02}, "neighbours": {"Cu": "6 O (4 at 2.02 and 2 at 2.07 Å) [CuO₆ octahedron, angles 80 to 100°]", "Cr": "6 O (2 at 1.84, 2 at 1.93 and 2 at 2.00 Å) [CrO₆ octahedron, angles 80 to 100°]", "W": "6 O (4 at 1.90 and 2 at 1.96 Å) [WO₆ octahedron, angles 86 to 94°]", "O1": "2 Cr at 1.84 Å (100° apart) and 1 Cu at 2.07 Å", "O2": "1 W at 1.96 Å and 2 Cr at 2.00 Å", "O3": "1 W at 1.90 Å, 1 Cr at 1.93 Å and 1 Cu at 2.02 Å"}, "shortest_distances_of_other_pairs_Å": {"Cr–Cr": 2.82, "Cu–W": 2.93, "Cu–Cr": 3.52, "Cr–W": 3.56}, "lowest_mixture_of_other_formulas": [{"formula": "CrO2", "space_group": "P4_2/mnm", "share_of_atoms": 0.5, "formation_energy_eV_per_atom": -2.077, "structure_is_from": "the Materials Project"}, {"formula": "CuWO4", "space_group": "P-1", "share_of_atoms": 0.5, "formation_energy_eV_per_atom": -1.744, "structure_is_from": "the Materials Project"}], "energy_above_that_mixture_meV_per_atom": 73}, "structure": {"cell": {"a": 6.506, "b": 6.439, "c": 5.859}, "sites": [["Cu", "2a", 0, 0, 0], ["Cr", "4l", 0, 0.5, 0.241], ["W", "2d", 0, 0, 0.5], ["O", "4g", 0.3185, 0, 0], ["O", "4h", 0.3007, 0, 0.5], ["O", "8n", 0, 0.2014, 0.2637]], "relaxed_in": "r²SCAN+U (U = 3 eV on Cu, 1 eV on Cr and 3 eV on W)", "before_relaxation": {"source": "a calculated one from the Alexandria database", "space_group": "Cmmm", "cell": {"a": 6.492, "b": 6.576, "c": 6.028}, "sites": [["Cu", "2a", 0, 0, 0], ["Cr", "4l", 0, 0.5, 0.2432], ["W", "2d", 0, 0, 0.5], ["O", "4g", 0.3088, 0, 0], ["O", "4h", 0.3032, 0, 0.5], ["O", "8n", 0, 0.1998, 0.2648]]}}, "notes_on_the_results": {"notes": ["The states at the Fermi level are averaged over about 0.1 eV. Its bands overlap so little that this average may be what gives it most of them, so they and the Sommerfeld coefficient are only rough.", "Through its 6 O, Cu shares edges with 2 W, and corners with 8 Cr. Through its 6 O, Cr shares edges with 2 Cr, and corners with 4 Cu and 4 W. Through its 6 O, W shares edges with 2 Cu, and corners with 8 Cr.", "Occupations of the d shells' natural orbitals, out of 1 for each spin, with U = 1 eV on Cr and 3 eV on Cu and 3 eV on W: Cu, majority 1.00 × 2, 0.99 × 3 and minority 1.00, 0.99, 0.98, 0.91, 0.38; Cr, majority 0.96, 0.80, 0.76, 0.38 × 2 and minority 0.30, 0.28, 0.14, 0.13, 0.11; W, majority 0.40 × 2, 0.38, 0.37, 0.32 and minority 0.39 × 2, 0.32, 0.31, 0.27.", "The electrons with a U may settle in several states, and this is the lowest that a search found in this cell.", "It has no gap, as the valence and conduction bands overlap, by at least 0.12 eV.", "With spin–orbit coupling it has no gap, as the valence and conduction bands, of both spins together, overlap by at least 0.11 eV. Without it there is none, as they overlap by at least 0.12 eV. The two overlaps come from different k-points, so a change in them needn't all be the coupling's.", "The crystal comes out as a metal with its U, which suits insulators: a U favours moments, and an order of charges or orbitals that would open a gap can be missed."]}, "run_times": {"relaxation_and_ground_state": ["The learned potential PET-OMat, first guess at the structure, which DFT may not use (12 atoms): 10 s on 4 vCPUs (AMD EPYC).", "r²SCAN+U single point, 21 runs: from 8 s (12 atoms, 36 k-points, spin-polarised, light settings) to 67 s (24 atoms, 75 k-points, spin-polarised, light settings) on 4 vCPUs, summing to 8.0 min.", "r²SCAN+U single point, 15 runs (spin-polarised): from 11 s (24 atoms, 96 k-points, light settings) to 99 s (24 atoms, 128 k-points, light settings) on 16 vCPUs, summing to 6.9 min.", "r²SCAN+U search for the lowest filling of the orbitals, 2 runs (12 atoms, 32 k-points, spin-polarised, light settings): 13 to 87 s each on 4 vCPUs (Intel Xeon).", "r²SCAN+U relaxation, 3 runs (spin-polarised): from 15 s (12 atoms, 288 k-points, 6 steps) to 59 s (24 atoms, 144 k-points, 6 steps) on 16 vCPUs, summing to 92 s.", "r²SCAN+U single point with band energies, 6 runs (12 atoms, 768 k-points, spin-polarised): from 12 s (bands at 32 k-points) to 30 s (bands at 25 k-points) on 16 vCPUs, summing to 2.0 min.", "r²SCAN+U single point with density of states (12 atoms, 245 k-points, 1,960-point k-mesh for the density of states, spin-polarised): 16 s on 16 vCPUs (Intel Xeon).", "r²SCAN+U+SOC single point with density of states (12 atoms, 245 k-points, 1,960-point k-mesh for the density of states): 46 s on 16 vCPUs (Intel Xeon).", "r²SCAN+U+SOC single point with band energies (12 atoms, 245 k-points, bands at 20 k-points): 27 s on 16 vCPUs (Intel Xeon).", "Together these used 3.8 vCPU-hours."]}}